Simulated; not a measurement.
{"formula": "Ga2GeTe", "space_group": "I-42d", "property": "point defect", "of": {"defect": "Ge on Ga's site"}, "method": {"name": "r²SCAN+rVV10 supercell at one k-point, searched from several starting structures in PBEsol, corrected for its size, and set against HSE06's band edges", "program": "VASP 6.6.1, with our DFT code for the band edges and the permittivity, and pydefect 0.10.1 for the correction", "known_error": "This sort of defect wasn't checked systematically, but donors' levels deeper than 0.1 eV were 0.4 eV from measured ones on average, and anion vacancies' 0.6 eV; formation energies were 0.5 eV off for Schottky and Frenkel pairs, nearly all in halides, and a like calculation of neutral oxygen vacancies was 0.8 eV off."}, "notes": ["Charges from +1 to −1 were calculated, in a supercell of 48 atoms whose images lie 11.1 Å apart. There, at one mean-value k-point, away from Γ, VASP relaxed ten defect structures with PBEsol, and then, with r²SCAN+rVV10, the best at each charge that the defect held. A relaxation stops, often at its first step in the second functional, once it is predicted to gain under 4 meV more in the first or 8 meV in the second, and that gain is counted. One that runs out of steps may have up to 50 meV left. The size correction (after Kumagai and Oba) uses a static permittivity of 15.7 to 16.3 by axis.", "Only the nearest neighbours are listed, so longer bonds may be left out.", "The remaining notes are on the crystal's structure and ground state.", "Without spin–orbit coupling, a narrow gap in r²SCAN+rVV10 of a compound of Sb, Te, Hg or Tl can be too wide as well as too narrow.", "With spin–orbit coupling a gap in r²SCAN+rVV10 is usually too narrow, so it needn't be nearer the real one than the gap without."], "caution": "Some of these results are doubtful; see the notes after them.", "structure": {"cell": {"a": 5.934, "c": 11.879}, "sites": [["Ga", "8d", 0.2056, 0.25, 0.125], ["Ge", "4a", 0, 0, 0], ["Te", "4b", 0, 0, 0.5]], "relaxed_in": "r²SCAN+rVV10", "starting_structure": "a calculated one from the Alexandria database"}, "values": {"host_band_gap_eV": 1.13, "stable_charges": null, "transition_levels": [{"charges": "+1/-1", "above_valence_band_eV": null, "below_conduction_band_eV": null}], "formation_energy_with_fermi_level_at_valence_band_top_eV": {"+1": 0.47, "-1": 2.35}, "formation_energy_with_fermi_level_in_mid_gap_eV": 1.03, "growth_for_these_energies": {"favours_the_defect": "most", "chemical_potentials_from_elements_at_0_K_eV": {"Ge": 0.0, "Ga": -0.06}, "in_equilibrium_with": ["elemental Ge", "solid GaGeTe from the Materials Project"]}, "opposite_growth": {"chemical_potentials_from_elements_at_0_K_eV": {"Ge": -0.07, "Ga": 0.0}, "in_equilibrium_with": ["elemental Ga", "solid GaTe from the Materials Project"], "adds_to_formation_energy_eV": 0.12}}, "ground_state": {"method": "r²SCAN+rVV10", "program": "our DFT code", "energy_above_hull_meV_per_atom": 0, "magnetic_order": "none"}, "notes_on_the_results": {"notes": ["Aligned by the mean electrostatic potential, HSE06's valence-band top lies 0.13 eV below r²SCAN+rVV10's, and its conduction-band bottom 0.23 eV above r²SCAN+rVV10's, whose gap is 0.77 eV with the supercell's settings. These values leave out spin–orbit coupling, which narrows the ground state's gap by 0.17 eV. Unless it is said below, a deep level stays put while those edges move, so its depth changes by that edge's shift.", "At a charge of +1, it has 2 Ge at 2.46 Å and 2 Te at 2.71 Å, where Ga had 2 Ge at 2.43 Å and 2 Te at 2.73 Å. At a charge of −1, it has 2 Ge at 2.46 Å, 1 Te at 2.74 Å and 1 Ga at 2.91 Å, where Ga had 2 Ge at 2.43 Å and 2 Te at 2.73 Å (of which 1 Te is now 3.96 Å away), and lies 1.4 Å off the site.", "The following capture's numbers are only for information, and aren't settled, since the energy of one of its two charges isn't. At a charge of −1 the defect can capture a hole from the valence-band top, which frees 0.79 eV. The energy that the atoms then give to phonons is uncertain, since before they move the captured carrier may lie partly in a band, so it isn't given, and nor is what follows from it. Any error in HSE06's gap passes into these energies. This capture is at the level (0/−1), 0.79 eV above the valence-band top and 0.35 eV below the conduction-band bottom. That isn't among the levels above, since the state at a charge of 0 seems to miss being stable by 0.16 eV (which isn't settled) where it comes nearest. In that state, with one unpaired electron, it has 2 Ge at 2.48 Å and 2 Te at 2.77 Å, where Ga had 2 Ge at 2.43 Å and 2 Te at 2.73 Å.", "This method gives each carrier all of its band edge's move from r²SCAN to HSE06, or none of it, though a carrier may really take a part. Carriers in a wide orbital are given all of it, which raises the calculated state by 0.2 eV at a charge of 0, and may be too much. So the energy at a charge of 0 turns on that, and isn't settled. That leaves the list of stable charges and the level (+1/−1) unsettled.", "These numbers aren't settled, and are only for information. The charges that came out stable are +1 and −1. With the Fermi level at the valence-band top, the formation energy came out at 1.57 eV at a charge of 0. Counted from the valence-band top, the runs put the level (+1/−1) at 0.94 eV."]}, "run_times": {"this_property": ["Our DFT code, r²SCAN single point, 2 runs (8 atoms): 12 s (75 k-points) and 16 s (200 k-points) on 4 vCPUs (Intel Xeon).", "Our DFT code, r²SCAN single point with band energies, 3 runs (8 atoms): from 6 s (5×5×5 k-mesh, bands at 4 k-points) to 23 s (147 k-points, bands at 3 k-points) on 4 vCPUs, summing to 51 s.", "Our DFT code, HSE06 single point with band energies (8 atoms, 75 k-points, bands at 3 k-points): 58 s on 16 vCPUs (AMD EPYC).", "Our DFT code, r²SCAN DFPT Γ-point phonons, permittivity and Born charges with their ground state (8 atoms, 200 k-points, further k-points of its own for the field's response): 3.3 min on 4 vCPUs (AMD EPYC 9R45).", "pydefect, finite-size charge corrections, 10 runs: 2 to 3 s each on 4 vCPUs (AMD EPYC), summing to 23 s.", "Its runs, timed or not, include those on the perfect crystal, and any on an element, but not those behind its hull of competing phases."]}}